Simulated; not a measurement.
{"formula": "KAuPTe3", "space_group": "C2/m", "property": "electric field gradients and quadrupole couplings", "method": {"name": "r²SCAN+rVV10", "program": "dft", "known_error": "These runs use's own PAW data, which differ from the ground state's."}, "notes": ["The gradients are for atoms at rest. Vzz is the tensor's principal value of largest size. A coupling is the size of eQVzz/h, for the isotope's tabulated quadrupole moment Q (Stone, IAEA, INDC(NDS)-0833, 2021). A site's number counts its element's sites in the structure's order.", "Spin–orbit coupling is left out, which can move the gradients at and beside Au and Te. In our tests it moved some heavy elements' by next to nothing, and Bi's in Bi₂Se₃ by over half.", "The remaining notes are on the crystal's structure and ground state.", "Without spin–orbit coupling, a narrow gap in r²SCAN+rVV10 of a compound of Sb, Te, Hg or Tl can be too wide as well as too narrow."], "caution": "The crystal's structure or ground state is in some doubt; see the notes after the results.", "values": {"sites": {"K": {"Vzz_1e21_V_per_m2": -0.9, "asymmetry": 0.43, "isotope": "39K", "quadrupole_coupling_size_MHz": 1.31, "highest_NQR_line_MHz": 0.674}, "Au": {"Vzz_1e21_V_per_m2": -48.3, "asymmetry": 0.05, "Vzz_axis": "towards a neighbouring Te", "isotope": "197Au", "quadrupole_coupling_size_MHz": 638, "highest_NQR_line_MHz": 319}, "P": {"Vzz_1e21_V_per_m2": -2.28, "asymmetry": 0.56}, "Te1": {"Vzz_1e21_V_per_m2": 76.3, "asymmetry": 0.11}, "Te2": {"Vzz_1e21_V_per_m2": 75.9, "asymmetry": 0.72}}}, "structure": {"cell": {"a": 12.022, "b": 8.288, "c": 8.314, "beta": 108.73}, "sites": [["K", "4i", 0.1629, 0, 0.7444], ["Au", "4g", 0, 0.2513, 0], ["P", "4i", 0.4896, 0, 0.3627], ["Te", "4i", 0.2805, 0, 0.2019], ["Te", "8j", 0.105, 0.2568, 0.3232]], "relaxed_in": "r²SCAN+rVV10", "starting_structure": "a calculated one from the Alexandria database"}, "ground_state": {"method": "r²SCAN+rVV10", "program": "dft", "energy_above_hull_meV_per_atom": 96, "magnetic_order": "none"}, "notes_on_the_results": {"notes": ["By Löwdin's projections in the DFT code, Au's d orbitals hold 9.77 electrons, and dxy + dx²−y² − (dxz + dyz)/2 − dz² is +0.18, with z along the axis of Vzz. These counts move charge from anions to cations, so they compare only between sites with like neighbours, and to about 0.03 electron. A positive imbalance makes Vzz more positive, but uneven p orbitals, which aren't counted, often outweigh it.", "The gradient at Au is less sure than the known error says. Those of linear gold(I) were 11 to 38% too small, and those of square-planar gold(III) up to 1.9 mm/s off, most of all where the measured one is near zero.", "The remaining notes are on the crystal's structure and ground state.", "The crystal's relaxation moved far from the starting structure."]}, "run_times": {"this_property": ["r²SCAN+rVV10 single point with electric field gradients (12 atoms, 100 k-points): 58 s on 4 vCPUs (Intel Xeon).", "r²SCAN+rVV10 single point (12 atoms, 100 k-points): 19 s on 16 vCPUs (Intel Xeon).", "Together these used 8.9 vCPU-minutes."]}}